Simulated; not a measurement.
{"formula": "Y2Ir3ZnSi4", "space_group": "P-4m2", "property": "plasma frequency and Fermi velocity", "method": {"name": "r²SCAN", "program": "The DFT code and BoltzTraP2 26.3.1", "known_error": "In our tests on 28 metals, its plasma frequencies missed the measured ones by 13% in the median and were mostly too high, most of all in the magnets Fe and FeSn, at 1.7 and 2.6 times the measured."}, "notes": ["BoltzTraP2 interpolated the bands from 765 irreducible k-points. The sums over the Fermi surface are at 300 K, without spin–orbit coupling. The plasma frequency is Drude's, unscreened. All electrons are taken to have one mean free path λ, which isn't calculated. Correlations that make electrons heavier are left out."], "structure": {"cell": {"a": 4.089, "c": 10.019}, "sites": [["Y", "2g", 0, 0.5, 0.2548], ["Ir", "1a", 0, 0, 0], ["Ir", "2g", 0, 0.5, 0.6255], ["Zn", "1b", 0.5, 0.5, 0], ["Si", "1c", 0.5, 0.5, 0.5], ["Si", "1d", 0, 0, 0.5], ["Si", "2g", 0, 0.5, 0.8604]], "relaxed_in": "r²SCAN", "starting_structure": "a calculated one from the Alexandria database"}, "values": {"plasma_frequency_eV": 4.26, "rms_fermi_velocity_1e5_m_per_s": 5.1, "resistivity_times_mean_free_path_1e-16_ohm_m2": 14.9, "lowest_plasma_frequency_eV": 2.64, "highest_plasma_frequency_eV": 4.87, "resistivity_times_mean_free_path_along_best_axis_1e-16_ohm_m2": 11.4, "resistivity_times_mean_free_path_along_worst_axis_1e-16_ohm_m2": 37.2}, "ground_state": {"method": "r²SCAN", "program": "dft", "energy_above_hull_meV_per_atom": 64, "magnetic_order": "none"}, "notes_on_the_results": {"notes": ["The plasma frequency is 4.87 eV in the ab plane and 2.64 along c, with a root mean square of 4.26. On their own k-mesh, these sums have 0.45 states per eV and atom at the Fermi level.", "The resistivity times λ is 11.4 × 10⁻¹⁶ Ω m² in the ab plane and 37.2 along c, with a harmonic mean of 14.9."]}, "run_times": {"this_property": ["r²SCAN single point with band energies (10 atoms, 256 k-points, bands at 56 k-points): 23 s on 4 vCPUs (AMD EPYC).", "r²SCAN single point with band energies, 6 runs (10 atoms, 256 k-points): from 12 s (bands at 135 k-points) to 25 s (bands at 765 k-points) on 16 vCPUs (AMD EPYC), summing to 97 s.", "BoltzTraP2, band interpolation and Boltzmann transport, 4 runs (10 atoms, 7 bands): from 5 s (56 irreducible k-points) to 10 s (765 irreducible k-points) on 4 vCPUs (AMD EPYC), summing to 27 s.", "Together these used 29 vCPU-minutes."]}}